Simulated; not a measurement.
{"formula": "Mg3Sb2", "space_group": "P-3m1", "property": "point defect", "of": {"defect": "Sb vacancy"}, "method": {"name": "DD-RSH-CAM supercell at one k-point, with the atoms held where r²SCAN+rVV10 left them after a search in PBEsol, and corrected for its size", "program": "VASP 6.6.1, with our DFT code for the band gap and the permittivities, and pydefect 0.10.1 for the correction", "known_error": "Seven anion vacancies' levels were 0.2 eV from measured ones on average."}, "notes": ["Charges from +3 to +1 were calculated, in a supercell of 50 atoms whose images lie 10.7 Å apart. There, at one mean-value k-point, away from Γ, VASP relaxed five defect structures with PBEsol, and then, with r²SCAN+rVV10, the best at each charge that the defect held. A relaxation stops, often at its first step in the second functional, once it is predicted to gain under 4 meV more in the first or 8 meV in the second, and that gain is counted. One that runs out of steps may have up to 50 meV left. The size correction (after Kumagai and Oba) uses a static permittivity of 25 to 27 by axis.", "A shallow level's depth isn't the hybrid's own, since the model takes its mass and permittivity from the study in r²SCAN.", "The remaining notes are on the crystal's structure and ground state.", "A real form can lie above another if it is made at high pressure or temperature. DFT can also misrank two forms, as r²SCAN puts rutile above anatase, and hcp Co above bcc.", "Without spin–orbit coupling, a narrow gap in r²SCAN+rVV10 of a compound of Sb, Te, Hg or Tl can be too wide as well as too narrow.", "With spin–orbit coupling a gap in r²SCAN+rVV10 is usually too narrow, so it needn't be nearer the real one than the gap without."], "caution": "Some of these results are doubtful; see the notes after them.", "values": {"host_band_gap_eV": 0.62, "stable_charges": [1, 0], "further_charges_may_be_stable": true, "transition_levels": [{"charges": "+1/0", "above_valence_band_eV": 0.62, "below_conduction_band_eV": 0.0, "kind": "shallow donor"}]}, "structure": {"cell": {"a": 4.554, "c": 7.216}, "sites": [["Mg", "1a", 0, 0, 0], ["Mg", "2d", "1/3", "2/3", 0.3666], ["Sb", "2d", "1/3", "2/3", 0.7721]], "relaxed_in": "r²SCAN+rVV10", "starting_structure": "a measured one from the Crystallography Open Database"}, "ground_state": {"method": "r²SCAN+rVV10", "program": "our DFT code", "energy_above_hull_meV_per_atom": 7, "magnetic_order": "none"}, "notes_on_the_results": {"notes": ["VASP then ran DD-RSH-CAM on one of the defect's structures and on the perfect cell, with the atoms held. Those are the states that were stable in r²SCAN or might become so, and the hybrid hasn't tested any other charge. The valence-band top is the perfect cell's highest level, moved by r²SCAN's step from its k-point to the true top, and the gap of 0.6 eV is DD-RSH-CAM's by our DFT code. These values leave out spin–orbit coupling, which narrows the ground state's gap by 0.12 eV. DD-RSH-CAM's share of exact exchange falls from 100% at short range to 9% at long range, which is the inverse of the crystal's electronic permittivity, and is half way between at 0.4 Å.", "As the Fermi level rises through the gap, the defect's charge goes from +1 to 0. (+1/0) is shallow: no supercell had that charge, and a hydrogen-like model with a calculated band mass of 0.22 free-electron masses binds it by under 0.01 eV. No negative state was found to be stable in the gap.", "Counting from the valence-band top, the study from r²SCAN+rVV10's energies, in HSE06's gap of 0.6 eV, has (+1/0) shallow, under 0.01 eV from the conduction-band bottom by a hydrogen-like model.", "At a charge of +1, its 7 nearest Mg (at first 2.81 to 3.10 Å away) move by up to 0.3 Å outwards and 0.4 Å inwards.", "No run was made at a charge of 0, so a deeper state there isn't ruled out. No run was made at a negative charge, since the search stops where PBEsol shows no level of the defect's own for more electrons, so such a state isn't ruled out.", "The remaining notes are on the crystal's structure and ground state.", "The crystal lies 7 meV per atom above another structure of this formula, one from the Materials Project in space group Ia-3."]}, "run_times": {"this_property": ["Our DFT code, r²SCAN DFPT permittivity and Born charges with their ground state (5 atoms, 144 k-points, 1,152-point k-mesh for the density and further k-points of its own for the field's response): 1.8 min on 4 vCPUs (AMD EPYC).", "Our DFT code, RPA@r²SCAN dielectric matrix at one q-point with its ground state (5 atoms, 9 k-points, 1,163 empty bands, 150 eV screening cutoff): 12 s on 16 vCPUs (AMD EPYC).", "Our DFT code, DD-RSH-CAM single point (5 atoms, 144 k-points): 24 s on 16 vCPUs (AMD EPYC).", "Our DFT code, DD-RSH-CAM's screened stand-in single point with band energies (5 atoms, 144 k-points, bands at 2 k-points): 30 s on 16 vCPUs (AMD EPYC).", "Our DFT code, r²SCAN single point, 2 runs (5 atoms): 3 s (100 k-points) and 4 s (320 k-points) on 4 vCPUs (AMD EPYC).", "Our DFT code, r²SCAN single point with band energies, 4 runs (5 atoms): from 4 s (240 k-points, bands at 12 k-points) to 7 s (240 k-points, bands at 118 k-points) on 4 vCPUs (AMD EPYC), summing to 23 s.", "Our DFT code, HSE06 single point with band energies (5 atoms, 144 k-points, bands at 2 k-points): 33 s on 16 vCPUs (AMD EPYC).", "Our DFT code, r²SCAN DFPT Γ-point phonons, permittivity and Born charges with their ground state (5 atoms, 144 k-points, 1,152-point k-mesh for the density and further k-points of its own for the field's response): 46 s on 16 vCPUs (AMD EPYC).", "pydefect, finite-size charge corrections, 7 runs: 2 to 3 s each on 4 vCPUs (AMD EPYC), summing to 19 s.", "Its runs, timed or not, include those on the perfect crystal, and the semilocal search for the defect's structures."]}}